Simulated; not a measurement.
{"formula": "KIrCl4", "space_group": "C2/c", "property": "Mössbauer parameters", "of": {"nucleus": "193Ir"}, "method": {"name": "r²SCAN+rVV10", "program": "dft", "known_error": "These runs use's own PAW data, which differ from the ground state's."}, "notes": ["Spin–orbit coupling is left out, which can move the gradients at and beside Ir. In our tests it moved some heavy elements' by next to nothing, and Bi's in Bi₂Se₃ by over half.", "The remaining notes are on the crystal's structure and ground state.", "In our tests on compounds of Rh, Ir, Pd, Pt or Au with oxygen or a halogen, the gap in r²SCAN+rVV10 was typically 30 to 50% narrower than HSE06's, which may itself be too wide.", "With spin–orbit coupling a gap in r²SCAN+rVV10 is usually too narrow, so it needn't be nearer the real one than the gap without."], "caution": "The crystal's structure or ground state is in some doubt; see the notes after the results.", "values": {"sites": {"Ir": {"isomer_shift_mm_per_s": -1.85, "quadrupole_splitting_mm_per_s": 1.51, "Vzz_1e21_V_per_m2": 9.78, "asymmetry": 0.06, "Vzz_axis": "towards a neighbouring Cl"}}}, "structure": {"cell": {"a": 9.293, "b": 13.048, "c": 6.153, "beta": 112.64}, "sites": [["K", "4e", 0, 0.1899, 0.25], ["Ir", "4e", 0, 0.5652, 0.25], ["Cl", "8f", 0.1505, 0.438, 0.1593], ["Cl", "8f", 0.1608, 0.3079, 0.6994]], "relaxed_in": "r²SCAN+rVV10", "starting_structure": "a calculated one from the Alexandria database"}, "ground_state": {"method": "r²SCAN+rVV10", "program": "dft", "energy_above_hull_meV_per_atom": 64, "magnetic_order": "none"}, "notes_on_the_results": {"notes": ["The parameters are for atoms at rest. Velocities are for the γ ray of 73 keV. The splitting has the sign of eQVzz, for the ground level's tabulated quadrupole moment Q of +751 mb (Stone, IAEA, INDC(NDS)-0833, 2021).", "By Löwdin's projections in the DFT code, Ir's d orbitals hold 7.66 electrons, and dxy + dx²−y² − (dxz + dyz)/2 − dz² is +0.04, with z along the axis of Vzz. These counts move charge from anions to cations, so they compare only between sites with like neighbours, and to about 0.03 electron. A positive imbalance makes Vzz more positive, but uneven p orbitals, which aren't counted, often outweigh it.", "The isomer shift is against Ir metal, from the density at the nucleus by a straight line that is fitted to the measured shifts of 7 sites. So few sites make the known error itself unsure, and five of them are complex ions, which we calculated in salts of our own choice.", "The remaining notes are on the crystal's structure and ground state.", "The crystal's relaxation moved far from the starting structure."]}, "run_times": {"this_property": ["r²SCAN+rVV10 single point with electric field gradients (12 atoms, 120 k-points): 61 s on 4 vCPUs (Intel Xeon).", "r²SCAN+rVV10 single point (12 atoms, 120 k-points): 13 s on 16 vCPUs (Intel Xeon).", "Together these used 7.5 vCPU-minutes."]}}